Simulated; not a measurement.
{"formula": "RaSrCo2O6", "space_group": "Amm2", "property": "refractive index and optical absorption", "method": {"name": "r²SCAN+U by independent particles, moved to HSE06's gap, without excitons, local fields, phonons or spin–orbit coupling", "program": "dft", "known_error": "We have no test on magnets, and in our tests on 54 other crystals with direct gaps over 1.2 eV, it missed the refractive index measured below the gap by 3% on average."}, "notes": ["In a magnet one shift for all transitions is crude, and those within an ion's own shell, which colour many such crystals, are missing.", "Spin–orbit coupling, which is left out, narrows the band gap by an estimated 0.07 eV, and may move the onsets by as much.", "The onsets share the error of HSE06's gap. In our tests on 44 magnetic insulators of 3d metals, HSE06 missed the measured gap, mostly an edge of absorption, by 0.7 eV on average, and was usually too wide.", "The remaining notes are on the crystal's structure and ground state.", "One compound that might be among its lowest competing phases, Ra₈Co₇O₂₁ (structure by analogy, space group Fdd2, with 72 atoms in its primitive cell), went uncalculated, so the energy above the hull may be too low.", "Nearly all the compounds of Ra from which the hull is built are copies of like elements' compounds, so a missing competing phase is likelier than usual.", "In our tests on oxides, the gap in r²SCAN with a U missed measured ones by 0.5 eV on average, and was about as often too wide as too narrow.", "r²SCAN+U can choose the wrong magnetic order, or give one to a crystal that really has none.", "With a U, an order of the d orbitals can distort a crystal far more than it really does."], "caution": "Some of these results are doubtful; see the notes after them.", "structure": {"cell": {"a": 4.752, "b": 5.643, "c": 9.755}, "sites": [["Ra", "2a", 0, 0, 0], ["Sr", "2b", 0.5, 0, 0.3338], ["Co", "4c", 0.2494, 0, 0.6657], ["O", "2a", 0, 0, 0.5147], ["O", "2b", 0.5, 0, 0.8149], ["O", "4d", 0, 0.2217, 0.7406], ["O", "4e", 0.5, 0.2209, 0.5919]], "relaxed_in": "r²SCAN+U (U = 2.3 eV on Co)", "starting_structure": "a guess, made by putting other elements into another crystal's structure, with its cell estimated from like compounds, by learned potentials and a fit to DFT's volumes"}, "values": {"refractive_index_at_long_wavelengths": 2.33, "electronic_permittivity": 5.45, "refractive_index_at_589_nm": 2.5, "refractive_index_at_589_nm_by_polarisation": {"along a": 2.75, "along b": 2.36, "along c": 2.38}, "birefringence_at_long_wavelengths": 0.299, "birefringence_at_589_nm": 0.389, "abbe_number": null, "onset_of_direct_absorption_at_1_per_μm_eV": 2.82, "onset_above_band_gap_eV": 0.18, "onset_of_direct_absorption_at_10_per_μm_eV": 3.09, "direct_absorption_at_589_nm_per_μm": 0, "efficiency_of_an_ideal_solar_cell_0.5_μm_thick_by_direct_absorption_percent": 6.4}, "ground_state": {"method": "r²SCAN+U", "program": "dft", "energy_above_hull_meV_per_atom": 38, "magnetic_order": "antiferromagnetic", "kind_of_order_is_decided_in_this_method": false}, "notes_on_the_results": {"notes": ["Every transition is moved up by 1.24 eV, which makes the least direct gap 2.69 eV, as in HSE06. The band gap in HSE06 is 2.64 eV, and without phonons nothing is absorbed between the two.", "The transition across r²SCAN+U's least direct gap is forbidden or nearly so: its Kane energy 2|p|²/m is under 0.01 eV. The first transition at that point whose mean Kane energy is 1 eV or more lies 1.43 eV higher.", "Some polarisation reaches 1 per μm at 2.75 eV, and at 2.95 eV all of them do, a spread of 0.20 eV. By axis, it is first reached at 2.95 eV along a, 2.75 eV along b and 2.83 eV along c.", "Up to 10 eV, the mean ε₂, smoothed by 0.1 eV, has peaks of 2.9 at 3.2 eV, 7.5 at 4.2 eV, 7.4 at 5.4 eV and 2.5 at 9.1 eV.", "The mean index rises by 0.1746 from 656 to 486 nm, for an Abbe number of 8.6, which doesn't count, since the crystal absorbs at or near those wavelengths.", "Sunlight (AM1.5G) offers 4.6 mA/cm² above the band gap of 2.64 eV, of which a film 500 nm thick on a mirror, with no reflection at its front, absorbs 3.0. With only the radiative loss of a perfect absorber with that gap, a film's efficiency would be 6.4%.", "The order of its spins splits polarisations that the given structure makes alike, so the spread of the onsets is unsure, and the birefringence may owe something to that order.", "The remaining notes are on the crystal's structure and ground state.", "The crystal's structure is within 0.1 Å of space group P-6m2.", "The crystal's relaxation began in space group P-6m2 with 10 atoms in the primitive cell, and didn't keep that symmetry.", "The magnetic order is undecided, since the lowest states are too close to rank with confidence.", "The gap depends on the order: in r²SCAN+U and on the same k-points, another state, with a net moment of 2.0 μB per formula unit, has a gap that is 0.10 eV narrower."]}, "run_times": {"this_property": ["HSE06 single point with band energies (20 atoms, 32 k-points, bands at 4 k-points, spin-polarised): 99 s on 32 vCPUs (Intel Xeon).", "r²SCAN+U single point with independent-particle optics, 2 runs (20 atoms, 192 k-points, spin-polarised): 3.0 min (1 k-point for the optics, 66 empty bands) and 21 min (98 empty bands, k·p interpolation between the k-points) on 16 vCPUs (Intel Xeon).", "Together these used 7.4 vCPU-hours."]}}